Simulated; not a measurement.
{"formula": "Li3PuCl8", "space_group": "R-3m", "property": "magnetic ground state among collinear orders", "method": {"name": "r²SCAN+rVV10", "program": "dft", "known_error": "On compounds of Ce, Yb and the actinides in our tests, it told rightly whether a magnet has a net moment or is an antiferromagnet in 29 of 41, and gave moments to 30 of 43 that have no magnetic order."}, "notes": ["The moments are spins alone, and a site's is that within a sphere whose radius is about 0.4 of its atom's shortest bond.", "A label such as Cl2 counts that element's sites, in the structure's order.", "The values with spin–orbit coupling rest on a further run, with no atom moved and the spins started along c. All the others leave it out. A small change in an actinide's spin doesn't show that the coupling matters little.", "A partly filled 5f shell has several states in r²SCAN, and a calculation can end in one that is up to 0.1 eV per atom above the lowest, with another gap and another ranking of the magnetic orders.", "The moments on plutonium are the spins alone, without the orbital moment, which opposes the spin and is usually as large or larger. The real moments on plutonium, and their order, may be quite different, or they may vanish.", "r²SCAN puts the filled 5f levels of plutonium too high and the empty ones too low, so the real gap may be much wider than r²SCAN's, as it was by 1.5 to 2 eV in our tests of three dioxides."], "caution": "Some of these results are doubtful; see the notes after them.", "structure": {"cell": {"a": 7.485, "c": 17.187}, "sites": [["Li", "9d", 0.5, 0, 0.5], ["Pu", "3b", 0, 0, 0.5], ["Cl", "6c", 0, 0, 0.2298], ["Cl", "18h", 0.1575, 0.8425, 0.5855]], "relaxed_in": "r²SCAN+rVV10", "starting_structure": "a calculated one from the Alexandria database"}, "values": {"magnetic_order": "antiferromagnetic", "kind_of_order_is_decided_in_this_method": false, "net_moment_μB_per_formula_unit": 0.0, "site_moments_μB": {"Pu": [3.22, -3.22], "Cl2": [0.06, -0.06]}, "with_spin_orbit": {"sizes_of_spin_moments_μB": {"Pu": 2.99}}, "without_it_on_the_same_k_points": {"sizes_of_spin_moments_μB": {"Pu": 3.22}}, "list_of_orders": [{"order": "the ground state's order (spins opposed in all of the Pu–Pu pairs at 7.15 Å and all at 7.20 Å)", "energy_meV_per_magnetic_atom": -94}, {"order": "spins opposed in half of the Pu–Pu pairs at 7.15 Å and all at 7.20 Å", "energy_meV_per_magnetic_atom": -92}, {"order": "spins opposed in all of the Pu–Pu pairs at 7.15 Å and none at 7.20 Å", "energy_meV_per_magnetic_atom": -91}, {"order": "spins opposed in half of the Pu–Pu pairs at 7.15 Å and none at 7.20 Å", "energy_meV_per_magnetic_atom": -90}, {"order": "parallel spins", "energy_meV_per_magnetic_atom": 0}]}, "ground_state": {"method": "r²SCAN+rVV10", "program": "dft", "energy_above_hull_meV_per_atom": 102}, "notes_on_the_results": {"notes": ["By their coarse meshes of k-points, the list's energies can be several meV off.", "The crystal's relaxation began in space group C2/m with 12 atoms in the primitive cell, and ended within 0.03 Å of the higher symmetry of space group R-3m.", "The magnetic order is undecided, since the states that were compared may fill their orbitals differently. The values are for the one that ends lowest. Spins are opposed in all of the Pu–Pu pairs at 7.18 Å and in none at 7.49 Å. The spins form alternating (001) layers, 5.7 Å apart. With its spins parallel, the net moment is 3.00 μB per formula unit, which counts the spin outside the spheres too.", "This is the lowest state found from ten collinear starts. The list's distances and energies, per Pu, are from rougher runs with fewer k-points, on the structure relaxed from parallel spins. With the two compared states relaxed and with the full k-points, this state lies 107 meV per Pu below parallel spins. The list leaves out further states, from −89 up.", "Started afresh as the opposed orders were, parallel spins lie at −88 meV per Pu too, with another filling of the orbitals. So the differences from parallel spins in the list aren't couplings of the spins, and the order is in doubt."]}}